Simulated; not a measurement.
{"formula": "Ag6Zn3In", "space_group": "P2_1/m", "property": "Bader charges", "method": {"name": "r²SCAN, with Bader's analysis of the density", "program": "our DFT code", "known_error": "In our tests on over 100 crystals, our DFT code's and VASP's mean charges of an element differed by 0.01 e in the median, and by about 0.3 e at most, in perchlorates, where our DFT code's match a calculation with all the electrons."}, "notes": ["Sites are numbered by element in the order of the structure's list, and are given only where an element's atoms differ by 0.05 e or more.", "A Bader charge is not an oxidation state: in a salt it's usually smaller, and in an alloy it also counts how the atoms share the space.", "Our own script averages the atoms' charges, and gives any maximum of the density on a bond between two like atoms of a non-metal or metalloid to those atoms.", "Electrons between the atoms, as in an electride, count as an atom's unless the density has a maximum there."], "structure": {"cell": {"a": 8.43, "b": 4.292, "c": 9.314, "beta": 97.09}, "sites": [["Ag", "2e", 0.0377, 0.25, 0.3992], ["Ag", "2e", 0.2268, 0.25, 0.9785], ["Ag", "2e", 0.3393, 0.25, 0.2914], ["Ag", "2e", 0.4434, 0.25, 0.5904], ["Ag", "2e", 0.6711, 0.25, 0.2215], ["Ag", "2e", 0.8759, 0.25, 0.8057], ["Zn", "2e", 0.1501, 0.25, 0.6825], ["Zn", "2e", 0.751, 0.25, 0.5167], ["Zn", "2e", 0.9538, 0.25, 0.1044], ["In", "2e", 0.5585, 0.25, 0.8963]], "relaxed_in": "r²SCAN", "starting_structure": "a calculated one from the Alexandria database"}, "values": {"mean_charges_e": {"Ag": -0.21, "Zn": 0.31, "In": 0.34}, "charges_of_unlike_sites_e": {"Ag1": -0.24, "Ag2": -0.27, "Ag3": -0.11, "Ag4": -0.17, "Ag5": -0.24, "Ag6": -0.23}, "mean_basin_volumes_Å3": {"Ag": 18.0, "Zn": 13.4, "In": 19.0}}, "ground_state": {"method": "r²SCAN", "program": "our DFT code", "energy_above_hull_meV_per_atom": 27, "magnetic_order": "none"}, "run_times": {"this_property": ["Our DFT code, r²SCAN single point with Bader charges (20 atoms, 256 k-points): 47 s on 16 vCPUs (Intel Xeon)."]}}